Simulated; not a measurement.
{"formula": "SrCd2", "space_group": "Imma", "property": "relaxed structure and formation energy", "method": {"name": "r²SCAN", "program": "dft", "known_error": "On alloys and other crystals with few anions or none in our tests, it missed measured formation enthalpies by 0.05 eV per atom and volumes by 1.5% on average. Its competing phases and elements may have used one too. Put on one zero, their energies agreed within 0.13 meV per atom in nine of ten, but about one magnetic run in fifty ended in another state."}, "notes": ["A learned potential took the relaxation's first steps, and DFT finished it. No distortion of lower symmetry was looked for, except any that an order of spins or orbitals brings, so the crystal may be unstable against one.", "The hull is built from a list of measured and predicted phases of these elements, in the same method. Most of those were relaxed by a learned potential and then loosely by DFT, which in a few left the potential's cell as it was.", "The states at the Fermi level are averaged over about 0.1 eV.", "The formation energy is relative to fcc Sr (ferromagnetic in r²SCAN, unlike the real metal; the moments lower it by about 8 meV per atom) and hcp Cd."], "values": {"formation_energy_eV_per_atom": -0.381, "energy_above_hull_meV_per_atom": 0, "cohesive_energy_eV_per_atom": 1.69, "band_gap_eV": 0.0, "states_at_fermi_level_per_eV_per_atom": 0.59, "unenhanced_sommerfeld_coefficient_mJ_per_K2_per_mol_of_atoms": 1.4, "density_g_per_cm3": 5.96, "volume_Å3_per_atom": 29.03, "magnetic_order": "none", "dimensions_of_bonding": 3, "is_polar": false, "nearest_neighbours_Å": {"Cd–Cd": 2.93, "Sr–Cd": 3.48}, "neighbours": {"Sr": "12 Cd at 3.48 to 3.70 Å and 4 Sr (2 at 4.14 and 2 at 4.25 Å)", "Cd": "4 Cd (3 at 2.93 and 1 at 3.11 Å) and 6 Sr at 3.48 to 3.70 Å"}, "lowest_mixture_of_other_formulas": [{"formula": "Sr2Cd3", "space_group": "Cmcm", "share_of_atoms": 0.556, "formation_energy_eV_per_atom": -0.339, "structure_is_from": "Alexandria"}, {"formula": "SrCd3", "space_group": "Pnma", "share_of_atoms": 0.444, "formation_energy_eV_per_atom": -0.32, "structure_is_from": "Alexandria"}], "energy_above_that_mixture_meV_per_atom": -50}, "measured": ["Measured at an unlisted temperature: a = 5.046 Å, b = 8.008 Å and c = 8.451 Å (Zeitschrift für Metallkunde 56, 695, 1965; COD 1524728). The relaxed volume is 2.0% larger. In the measured cell, the relaxed fractional coordinates put every atom within 0.03 Å of its measured place.", "Measured: volume 28.46 Å³/atom (diffraction)."], "structure": {"cell": {"a": 5.084, "b": 8.113, "c": 8.447}, "sites": [["Sr", "4e", 0, 0.25, 0.0482], ["Cd", "8h", 0, 0.0585, 0.6643]], "relaxed_in": "r²SCAN", "before_relaxation": {"source": "a measured one from the Crystallography Open Database", "space_group": "Imma", "cell": {"a": 5.046, "b": 8.008, "c": 8.451}, "sites": [["Sr", "4e", 0, 0.25, 0.05], ["Cd", "8h", 0, 0.055, 0.665]]}}, "notes_on_the_results": {"notes": ["Another structure of this formula, one built by analogy with a form of SrHg₂, in space group P6/mmm, lies 21 meV per atom above the crystal.", "The relaxed crystal is itself among the listed phases, one from the Materials Project, and the Materials Project or the COD lists a sample in its space group.", "No lower state came from starting with parallel spins."]}, "run_times": {"relaxation_and_ground_state": ["r²SCAN single point, 5 runs (6 atoms): from 5 s (180 k-points, light settings) to 15 s (180 k-points, spin-polarised, light settings) on 4 vCPUs (AMD EPYC), summing to 52 s.", "r²SCAN relaxation (6 atoms, 256 k-points, 4 steps): 7 s on 16 vCPUs (AMD EPYC).", "r²SCAN single point with band energies (6 atoms, 256 k-points, bands at 228 k-points): 19 s on 16 vCPUs (Intel Xeon).", "Together these used 10 vCPU-minutes."]}}